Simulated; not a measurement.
{"formula": "Bi4InSe7", "space_group": "P-3m1", "property": "orbital make-up of the electronic states", "method": {"name": "r²SCAN+rVV10, with Löwdin's projections of the states", "program": "our DFT code", "known_error": "In our tests on 61 crystals, our DFT code and VASP agreed within 0.05 eV on a centre and 1 point on a share nine times in ten, but another choice of orbitals often changes a share by 10 to 60% of itself, and typically moves a centre by 0.1 eV, or by 0.3 for an early metal's d and 0.7 for a metal's p."}, "notes": ["Our DFT code projects the states on free atoms' orbitals, made orthogonal by Löwdin's method, and our own script averages over energy, so counts and shares are approximate.", "A shell's centre is the mean energy of the middle 80% of its filled states, over all its element's atoms, and its marks are the means around their 10% and 90% points. Its count includes its share of the bonds, so a formally empty shell has one too.", "Energies are from the Fermi level, and states are counted down to −17 eV. A shell may have gaps between its marks, so its centre is a mean and needn't be a level. Weight in a distant band can pull a mark far out, and the centre too.", "Densities of states are of both spins, and are converged to about 5%, except beside narrow peaks and in dips. Those at the Fermi level are averaged over about 0.1 eV, so beside a steep edge they take in its tail.", "The rest of the states lies in shells that aren't named, such as most elements' outer s, or in no orbital, as between the atoms.", "These states are calculated without spin–orbit coupling, which would split Bi 6p, In 5p and Se 4p."], "structure": {"cell": {"a": 4.148, "c": 22.835}, "sites": [["Bi", "2d", "1/3", "2/3", 0.1587], ["Bi", "2d", "1/3", "2/3", 0.4155], ["In", "1a", 0, 0, 0], ["Se", "1b", 0, 0, 0.5], ["Se", "2c", 0, 0, 0.2257], ["Se", "2d", "1/3", "2/3", 0.6525], ["Se", "2d", "1/3", "2/3", 0.929]], "relaxed_in": "r²SCAN+rVV10", "starting_structure": "a calculated one from the Alexandria database"}, "values": {"filled_shells": {"Bi 6s": {"electrons_per_atom": 2.0, "centre_eV": -11.23, "lower_mark_eV": -14.5, "upper_mark_eV": -4.8}, "Bi 6p": {"electrons_per_atom": 2.4, "centre_eV": null, "lower_mark_eV": null, "upper_mark_eV": -2.5}, "In 5s": {"electrons_per_atom": 1.3, "centre_eV": -5.02, "lower_mark_eV": -9.1, "upper_mark_eV": -0.1}, "In 5p": {"electrons_per_atom": 1.4, "centre_eV": null, "lower_mark_eV": null, "upper_mark_eV": -2.5}, "Se 4p": {"electrons_per_atom": 4.5, "centre_eV": -3.32, "lower_mark_eV": -6.0, "upper_mark_eV": -1.6}}, "states_at_the_fermi_level_per_eV_per_atom": 0.63, "mean_states_per_eV_per_atom_in_ranges_from_the_fermi_level": {"−1.5 to 0 eV": 0.18, "−0.3 to 0 eV": 0.27, "0 to 0.3 eV": 0.29, "0 to 1.5 eV": 0.35}, "shares_at_the_fermi_level_percent": {"Se 4p": 44, "In 5s": 29, "Bi 6p": 19, "Bi 6s": 2, "the rest": 6}, "states_at_the_fermi_level_per_eV_per_atom_of_its_element": {"Bi 6s": 0.038, "Bi 6p": 0.35, "In 5s": 2.21, "In 5p": 0.011, "Se 4p": 0.48}}, "ground_state": {"method": "r²SCAN+rVV10", "program": "our DFT code", "energy_above_hull_meV_per_atom": 39, "magnetic_order": "none"}, "notes_on_the_results": {"notes": ["Part of Bi 6p lies far down, among the s bands, which pull its lower mark down to −11.4 eV, and can pull its centre too, which comes out at −4.68 eV, so neither is given as a value.", "Part of In 5p lies far down, among the s bands, which pull its lower mark down to −14.2 eV, and can pull its centre too, which comes out at −6.41 eV, so neither is given as a value.", "Within 1.5 eV of the Fermi level the density of states, per eV and atom and averaged over about 0.1 eV, is highest (0.81) at the upper end of that range. Unaveraged, it is under 0.002, as in a gap or a very light band, from about −0.82 to −0.47 eV."]}, "run_times": {"this_property": ["Our DFT code, r²SCAN+rVV10 single point with density of states (12 atoms, 300 k-points, 972-point k-mesh for the density of states): 34 s on 16 vCPUs (AMD EPYC)."]}}